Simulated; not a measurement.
{"formula": "LiRuBr6", "space_group": "C2/m", "property": "orbital make-up of the electronic states", "method": {"name": "r²SCAN+rVV10, with Löwdin's projections of the states", "program": "our DFT code", "known_error": "In our tests on 61 crystals, our DFT code and VASP agreed within 0.05 eV on a centre and 1 point on a share nine times in ten, but another choice of orbitals often changes a share by 10 to 60% of itself, and typically moves a centre by 0.1 eV, or by 0.3 for an early metal's d and 0.7 for a metal's p."}, "notes": ["Our DFT code projects the states on free atoms' orbitals, made orthogonal by Löwdin's method, and our own script averages over energy, so counts and shares are approximate.", "A shell's centre is the mean energy of the middle 80% of its filled states, over all its element's atoms, and its marks are the means around their 10% and 90% points. Its count includes its share of the bonds, so a formally empty shell has one too.", "Energies are from the valence-band top, and states are counted down to −12 eV, or −17 for Br 4p. A shell may have gaps between its marks, so its centre is a mean and needn't be a level. Weight in a distant band can pull a mark far out, and the centre too.", "The shares of the highest filled and the lowest empty state are means over any states that are degenerate with them. Those within 0.3 eV can differ, since a flatter band nearby can outweigh that state.", "The rest of the states lies in shells that aren't named, such as most elements' outer s, or in no orbital, as between the atoms. Most metals' empty p shells aren't projected on, so their neighbours' counts and shares take in part of that weight.", "These states are calculated without spin–orbit coupling, which would split Br 4p.", "The remaining notes are on the crystal's structure and ground state.", "Without a U, the gap in r²SCAN+rVV10 of a compound with moments on an open d shell can be several times too narrow.", "r²SCAN+rVV10 can choose the wrong magnetic order, or give one to a crystal that really has none."], "caution": "The crystal's structure or ground state is in some doubt; see the notes after the results.", "values": {"filled_shells": {"Ru 4d": {"electrons_per_atom": 6.4, "centre_eV": -3.56, "lower_mark_eV": -4.6, "upper_mark_eV": -1.0}, "Br 4p": {"electrons_per_atom": 5.3, "centre_eV": -1.85, "lower_mark_eV": -4.1, "upper_mark_eV": -0.3}}, "shares_within_0.3_eV_of_the_valence_band_top_percent": {"Br 4p": 95, "Ru 4d": 4, "the rest": 1}, "shares_within_0.3_eV_of_the_conduction_band_bottom_percent": {"Ru 4d": 59, "Br 4p": 39, "the rest": 2}, "shares_of_the_highest_filled_state_percent": {"Br 4p": 91, "Ru 4d": 9}, "shares_of_the_lowest_empty_state_percent": {"Ru 4d": 65, "Br 4p": 34, "the rest": 2}}, "structure": {"cell": {"a": 6.527, "b": 10.972, "c": 6.409, "beta": 111.87}, "sites": [["Li", "2a", 0, 0, 0], ["Ru", "2d", 0, 0.5, 0.5], ["Br", "4i", 0.2708, 0, 0.7266], ["Br", "8j", 0.2359, 0.339, 0.7446]], "relaxed_in": "r²SCAN+rVV10", "starting_structure": "a calculated one from the Alexandria database"}, "ground_state": {"method": "r²SCAN+rVV10", "program": "our DFT code", "energy_above_hull_meV_per_atom": 43, "magnetic_order": "antiferromagnetic"}, "notes_on_the_results": {"notes": ["The remaining notes are on the crystal's structure and ground state.", "The ground state leaves out spin–orbit coupling, which is strong on Ru, and can change or remove the moments, and with them the order and any gap."]}, "run_times": {"this_property": ["Our DFT code, r²SCAN+rVV10 single point with density of states (16 atoms, 80 k-points, 441-point k-mesh for the density of states, spin-polarised): 42 s on 16 vCPUs (Intel Xeon)."]}}